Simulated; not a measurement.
{"formula": "Sr2BiSbS5", "space_group": "Cmc2_1", "property": "relaxed structure and formation energy", "method": {"name": "r²SCAN+rVV10", "program": "dft"}, "notes": ["A learned potential took the relaxation's first steps, and DFT finished it. No distortion of lower symmetry was looked for, except any that an order of spins or orbitals brings, so the crystal may be unstable against one.", "The values with spin–orbit coupling rest on a further run, with no atom moved. All the others leave it out. In our tests on four compounds of Pb, formation energies lay 0.12 eV per atom below measured enthalpies on average without the coupling, and 0.03 below with it. The states at the Fermi level that it has with the coupling are averaged over about 0.1 eV.", "The hull is built from a list of measured and predicted phases of these elements, in the same method. Most of those were relaxed by a learned potential and then loosely by DFT, which in a few left the potential's cell as it was.", "Without spin–orbit coupling, which lowers free atoms of Tl, Pb, Bi and Po, the cohesive energy is too high.", "A label such as Sr1 counts that element's sites, in the structure's order.", "Our list of phases has no other structure of this formula, so none was compared.", "Without spin–orbit coupling, the gap in r²SCAN+rVV10 of a compound of Pb, Bi or Po can be far wider than the real one, as it is in PbTe and Bi₂Te₃.", "With spin–orbit coupling a gap in r²SCAN+rVV10 is usually too narrow, so it needn't be nearer the real one than the gap without."], "caution": "Some of these results are doubtful; see the notes after them.", "structure": {"cell": {"a": 4.147, "b": 17.727, "c": 12.63}, "sites": [["Sr", "4a", 0, 0.1025, 0], ["Sr", "4a", 0, 0.1311, 0.3708], ["Bi", "4a", 0, 0.2191, 0.6499], ["Sb", "4a", 0, 0.4588, 0.223], ["S", "4a", 0, 0.0639, 0.5995], ["S", "4a", 0, 0.2718, 1.0013], ["S", "4a", 0, 0.3262, 0.3035], ["S", "4a", 0, 0.3697, 0.6827], ["S", "4a", 0, 0.4937, 0.9157]], "relaxed_in": "r²SCAN+rVV10", "before_relaxation": {"source": "a calculated one from the Alexandria database", "space_group": "Cmc2_1", "cell": {"a": 4.192, "b": 17.653, "c": 13.055}, "sites": [["Sr", "4a", 0, 0.0995, 0], ["Sr", "4a", 0, 0.1313, 0.3626], ["Bi", "4a", 0, 0.2212, 0.636], ["Sb", "4a", 0, 0.4559, 0.2141], ["S", "4a", 0, 0.0637, 0.5908], ["S", "4a", 0, 0.2694, 0.9883], ["S", "4a", 0, 0.3184, 0.2817], ["S", "4a", 0, 0.374, 0.6755], ["S", "4a", 0, 0.4973, 0.9035]]}}, "values": {"formation_energy_eV_per_atom": -1.24, "energy_above_hull_meV_per_atom": 102, "cohesive_energy_eV_per_atom": 3.98, "band_gap_eV": 0.43, "gap_is_direct": false, "least_direct_gap_eV": 0.66, "density_g_per_cm3": 4.77, "volume_Å3_per_atom": 25.79, "magnetic_order": "none", "formation_energy_with_spin_orbit_eV_per_atom": -1.202, "band_gap_with_spin_orbit_eV": 0.0, "states_at_fermi_level_with_spin_orbit_per_eV_per_atom": 0.02, "dimensions_of_bonding": 3, "is_polar": true, "nearest_neighbours_Å": {"Sb–S": 2.56, "Bi–S": 2.7, "Sr–S": 3.0}, "neighbours": {"Sr1": "8 S at 3.00 to 3.47 Å", "Sr2": "8 S (7 at 3.08 to 3.16 and 1 at 3.56 Å)", "Bi": "6 S at 2.70 to 2.95 Å [BiS₆ octahedron, angles 83 to 100°]", "Sb": "5 S (4 at 2.56 to 2.63 and 1 at 3.08 Å)", "S1": "2 Sb at 2.63 Å, 1 Bi at 2.82 Å and 2 Sr at 3.12 and 3.21 Å", "S2": "2 Bi at 2.80 Å and 3 Sr (1 at 3.00 and 2 at 3.16 Å)", "S3": "1 Sb at 2.56 Å, 2 Bi at 2.95 Å and 3 Sr (2 at 3.47 and 1 at 3.56 Å)", "S4": "1 Bi at 2.70 Å, 1 Sb at 3.08 Å and 4 Sr (2 at 3.14 and 2 at 3.15 Å)", "S5": "1 Sb at 2.57 Å and 4 Sr (2 at 3.03 and 2 at 3.08 Å)"}, "shortest_distances_of_other_pairs_Å": {"Sr–Bi": 3.85, "Bi–Sb": 3.89}, "lowest_mixture_of_other_formulas": [{"formula": "Sr3Sb4S9", "space_group": "Pna2_1", "share_of_atoms": 0.444, "formation_energy_eV_per_atom": -1.166, "structure_is_from": "the Materials Project"}, {"formula": "Sr4Bi6S13", "space_group": "P2_1/m", "share_of_atoms": 0.426, "formation_energy_eV_per_atom": -1.178, "structure_is_by_analogy": true}, {"formula": "SrS", "space_group": "Fm-3m", "share_of_atoms": 0.13, "formation_energy_eV_per_atom": -2.489, "structure_is_from": "the Materials Project"}], "energy_above_that_mixture_meV_per_atom": 102}, "notes_on_the_results": {"notes": ["With a gap as narrow as this crystal's, r²SCAN+rVV10 can put the wrong valley lowest, as it does in Ge.", "Through its 8 S, Sr1 shares faces with 3 Sr, edges with 3 Sr, 3 Bi and 4 Sb, and corners with 4 Sr and 3 Bi. Through its 8 S, Sr2 shares faces with 3 Sr and 1 Bi, edges with 3 Sr, 2 Bi and 2 Sb, and corners with 4 Sr, 2 Bi and 3 Sb. Through its 6 S, Bi shares a face with 1 Sr, edges with 5 Sr, 2 Bi and 2 Sb, and corners with 5 Sr and 1 Sb. Through its 5 S, Sb shares edges with 6 Sr and 2 Bi, and corners with 3 Sr, 1 Bi and 2 Sb (Sb–S–Sb 104°).", "The formation energy is relative to fcc Sr (ferromagnetic in r²SCAN+rVV10, unlike the real metal; the moments lower that metal by about 8 meV per Sr atom), rhombohedral Bi, rhombohedral Sb and orthorhombic S₈.", "No moments survive from a start with parallel spins.", "The band gap is indirect, from the zone-boundary point k = (0.5, 0.5, 0) to the zone-boundary point k = (0, 1, 0). The least direct gap lies at a point near k = (0.47, 0.05, 0). Here k is in the reciprocal axes of the conventional cell.", "With spin–orbit coupling any gap is at most 0.04 eV."], "on_the_method": {"known_error": "On compounds with a large volume per atom in our tests, it missed measured formation enthalpies by 0.06 eV per atom and volumes by 1.7% on average. Its competing phases and elements may have used any of our builds. Put on one zero, their energies agreed within 0.13 meV per atom in nine of ten, but about one magnetic run in fifty ended in another state."}}, "run_times": {"relaxation_and_ground_state": ["The learned potential PET-MAD, first guess at the structure, which DFT may not use (18 atoms): 11 s on 4 vCPUs (AMD EPYC).", "r²SCAN+rVV10 single point, 2 runs (18 atoms, 24 k-points): 22 s and 32 s (spin-polarised) on 4 vCPUs (AMD EPYC).", "r²SCAN+rVV10 single point (18 atoms, 120 k-points): 16 s on 16 vCPUs (AMD EPYC).", "r²SCAN+rVV10 relaxation (18 atoms, 81 k-points, 8 steps): 31 s on 16 vCPUs (AMD EPYC).", "r²SCAN+rVV10 single point with band energies, 3 runs (18 atoms, 81 k-points): from 10 s (bands at 10 k-points) to 26 s (bands at 87 k-points) on 16 vCPUs (AMD EPYC), summing to 54 s.", "r²SCAN+rVV10+SOC single point with band energies (18 atoms, 24 k-points, bands at 11 k-points): 26 s on 16 vCPUs (AMD EPYC).", "r²SCAN+rVV10+SOC single point with density of states (18 atoms, 81 k-points, 648-point k-mesh for the density of states): 8.1 min on 16 vCPUs (AMD EPYC).", "Together these used 2.8 vCPU-hours."]}}